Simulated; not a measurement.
{"formula": "Ga4As3N", "space_group": "P-43m", "property": "plasma frequency and Fermi velocity", "method": {"name": "r²SCAN", "program": "The DFT code and BoltzTraP2 26.3.1", "known_error": "In our tests on 28 metals, its plasma frequencies missed the measured ones by 13% in the median and were mostly too high, most of all in the magnets Fe and FeSn, at 1.7 and 2.6 times the measured."}, "notes": ["BoltzTraP2 interpolated the bands from 330 irreducible k-points. The sums over the Fermi surface are at 300 K, without spin–orbit coupling. The plasma frequency is Drude's, unscreened. All electrons are taken to have one mean free path λ, which isn't calculated. Correlations that make electrons heavier are left out."], "caution": "Some of these results are doubtful; see the notes after them.", "structure": {"cell": {"a": 5.374}, "sites": [["Ga", "4e", 0.2226, 0.2226, 0.2226], ["As", "3c", 0, 0.5, 0.5], ["N", "1a", 0, 0, 0]], "relaxed_in": "r²SCAN", "starting_structure": "an ordered model of a disordered alloy, made by putting other elements into a structure from the Materials Project or the Crystallography Open Database and relaxing it with the learned potential PET-OMat"}, "values": {"plasma_frequency_eV": 0.91, "rms_fermi_velocity_1e5_m_per_s": 3.43, "resistivity_times_mean_free_path_1e-16_ohm_m2": 238}, "ground_state": {"method": "r²SCAN", "program": "dft", "energy_above_hull_meV_per_atom": 221, "magnetic_order": "none"}, "notes_on_the_results": {"notes": ["In this method it has few carriers, whose number rests on a slight overlap of the bands, so these figures are only rough.", "The remaining notes are on the crystal's structure and ground state.", "The ground state's bands, in r²SCAN, touch or overlap only slightly, and that functional can close a real gap."]}, "run_times": {"this_property": ["r²SCAN single point with band energies, 3 runs (8 atoms, 500 k-points): from 9 s (bands at 28 k-points) to 27 s (bands at 140 k-points) on 4 vCPUs (AMD EPYC), summing to 52 s.", "r²SCAN single point with band energies, 4 runs (8 atoms, 500 k-points): from 10 s to 14 s (both of those: bands at 320 k-points) on 16 vCPUs (AMD EPYC), summing to 49 s.", "BoltzTraP2, band interpolation and Boltzmann transport, 4 runs (8 atoms, 4 bands): from 3 s (28 irreducible k-points) to 4 s (330 irreducible k-points) on 4 vCPUs (Intel Xeon), summing to 13 s.", "Together these used 17 vCPU-minutes."]}}